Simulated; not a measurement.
{"formula": "Sr2FeO3F", "space_group": "P4/nmm", "property": "band gap", "method": {"name": "HSE06, without phonons or spin–orbit coupling", "program": "dft", "known_error": "In our tests on 44 magnetic insulators of 3d metals, HSE06 missed the measured gap, mostly an edge of absorption, by 0.7 eV on average, and was usually too wide."}, "notes": ["Whether the gap is direct is judged in the zone of the magnetic cell, which is twice as large as the crystal's primitive cell and folds its bands.", "Excitations within a partly filled d shell can absorb light far below this gap.", "The remaining notes are on the crystal's structure and ground state.", "r²SCAN+U can choose the wrong magnetic order, or give one to a crystal that really has none."], "values": {"band_gap_eV": 3.84, "gap_type": "indirect", "least_direct_gap_eV": 3.89, "sizes_of_the_largest_moments_within_atomic_spheres_μB": {"Fe": 3.83, "O": 0.18}}, "structure": {"origin_choice": 2, "cell": {"a": 3.865, "c": 13.154}, "sites": [["Sr", "2c", 0.25, 0.25, 0.1045], ["Sr", "2c", 0.25, 0.25, 0.3771], ["Fe", "2c", 0.25, 0.25, 0.7719], ["O", "2c", 0.25, 0.25, 0.9174], ["O", "4f", 0.75, 0.25, 0.2544], ["F", "2c", 0.25, 0.25, 0.5658]], "relaxed_in": "r²SCAN+U (U = 2.5 eV on Fe)", "starting_structure": "a measured one from the Crystallography Open Database"}, "ground_state": {"method": "r²SCAN+U", "program": "dft", "energy_above_hull_meV_per_atom": 3, "band_gap_eV": 2.79, "magnetic_order": "antiferromagnetic"}, "run_times": {"this_property": ["HSE06 single point with band energies (28 atoms, 16 k-points, bands at 2 k-points, spin-polarised): 3.6 min on 16 vCPUs (AMD EPYC)."]}}